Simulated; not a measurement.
{"formula": "IrBi2", "space_group": "P2_1/c", "property": "Seebeck coefficient against doping and temperature", "of": {"carriers": "electrons"}, "method": {"name": "Boltzmann equation at a constant relaxation time, on r²SCAN's bands with spin–orbit coupling and without rVV10", "program": "The DFT code and BoltzTraP2 26.3.1", "known_error": "In our tests on six undoped semimetals at 300 K, it had the wrong sign in four, and missed the measured coefficients by 9 to 177 μV/K. In later tests with the DFT code on ScAs and WSi₂, whose bands overlap by over 1 eV, it had the right signs, and missed their small coefficients by up to 7 μV/K. In our tests on 18 doped crystals with gaps under 1 eV in r²SCAN, it missed 76 measured coefficients by 24 μV/K in the median, and nine in ten by under 100."}, "notes": ["BoltzTraP2 interpolated the bands from 707 k-points that symmetry leaves distinct, and misses further points near the edges by about 2 meV.", "In an intermetallic compound of a transition metal, HSE06 can make the gap far too wide.", "Each mass is that of one parabolic band with as many electrons and the same conductivity or Seebeck coefficient. Those are of the electrons alone, and count the undoped crystal's own among them.", "The values without an axis are for grains of all orientations side by side. In so low a symmetry the axes are the conductivity's principal ones, which are found anew at each doping and temperature.", "While one sign of carrier conducts, the coefficient depends on how the relaxation time changes with energy, and not on its length. The second set of values has scattering in proportion to the density of states, which in doped crystals missed measurements by more, nearly always falling short, and sometimes had the wrong sign. Among undoped semimetals it had the measured sign in CoSi, NbP, NbAs, TaAs and ScAs, but on r²SCAN's bands not in Fe₂VAl.", "Doping only moves the Fermi level in the static crystal's bands, which is crude at 10²¹ per cm³. Phonon drag and polarons are left out, and whether the crystal can be so doped or so heated isn't calculated."], "caution": "Some of these results are doubtful; see the notes after them.", "values": {"net_doping_per_cm3": [1e+18, 1e+19, 1e+20, 1e+21], "seebeck_coefficient_microvolt_per_K": {"300 K": [22, -4, -71, -45], "600 K": [12, -4, -108, -87], "900 K": [-10, -16, -77, -118]}, "seebeck_coefficient_with_scattering_by_density_of_states_microvolt_per_K": {"300 K": [-61, -59, 2, 5], "600 K": [-47, -45, -20, 7], "900 K": [-35, -35, -27, 3]}, "seebeck_coefficient_by_axis_microvolt_per_K": {"best conducting": {"300 K": [64, -39, -73, -38], "600 K": [-34, -48, -120, -74], "900 K": [-48, -53, -100, -102]}, "second": {"300 K": [-18, 25, -74, -42], "600 K": [51, 31, -109, -81], "900 K": [16, 8, -66, -109]}, "third": {"300 K": [20, 19, -58, -81], "600 K": [36, 28, -63, -145], "900 K": [24, 19, -39, -176]}}, "conductivity_over_relaxation_time_1e18_per_ohm_m_s": {"300 K": [3.1, 3.1, 8.2, 52], "600 K": [6.4, 6.4, 8.9, 48], "900 K": [12, 12, 13, 44]}, "conductivity_over_relaxation_time_by_axis_1e18_per_ohm_m_s": {"best conducting": {"300 K": [3.9, 4.1, 13, 75], "600 K": [8.1, 8.3, 13, 68], "900 K": [15, 15, 18, 60]}, "second": {"300 K": [3.8, 3.7, 9.0, 61], "600 K": [7.7, 7.6, 10, 56], "900 K": [14, 14, 15, 50]}, "third": {"300 K": [1.6, 1.6, 3.2, 20], "600 K": [3.3, 3.3, 3.7, 22], "900 K": [6.7, 6.7, 6.8, 24]}}, "undoped_seebeck_coefficient_microvolt_per_K": {"300 K": 25, "600 K": 14, "900 K": -9}, "undoped_seebeck_coefficient_with_scattering_by_density_of_states_microvolt_per_K": {"300 K": -61, "600 K": -47, "900 K": -35}, "undoped_seebeck_coefficient_by_axis_microvolt_per_K": {"best conducting": {"300 K": 68, "600 K": -33, "900 K": -47}, "second": {"300 K": -16, "600 K": 53, "900 K": 17}, "third": {"300 K": 19, "600 K": 37, "900 K": 25}}, "undoped_conductivity_over_relaxation_time_1e18_per_ohm_m_s": {"300 K": 3.1, "600 K": 6.4, "900 K": 12}, "undoped_conductivity_over_relaxation_time_by_axis_1e18_per_ohm_m_s": {"best conducting": {"300 K": 3.9, "600 K": 8.1, "900 K": 15}, "second": {"300 K": 3.8, "600 K": 7.7, "900 K": 14}, "third": {"300 K": 1.6, "600 K": 3.3, "900 K": 6.7}}, "undoped_carriers_of_each_sign_per_cm3": {"300 K": 1.8e+19, "600 K": 4.6e+19, "900 K": 1.1e+20}, "fermi_level_above_the_conduction_band_bottom_eV": {"300 K": [0.08, 0.09, 0.21, 0.43], "600 K": [0.1, 0.11, 0.18, 0.4], "900 K": [0.12, 0.12, 0.16, 0.37]}, "conductivity_mass_in_electron_masses": {"300 K": [0.27, 0.28, 0.34, 0.54], "600 K": [0.34, 0.34, 0.38, 0.58], "900 K": [0.44, 0.44, 0.47, 0.64]}, "seebeck_mass_in_electron_masses": {"300 K": [0.29, 0.3, 0.54, 1.5], "600 K": [0.51, 0.52, 0.7, 1.5], "900 K": [0.88, 0.89, 0.98, 1.5]}, "highest_power_factor_over_relaxation_time_1e10_W_per_m_K2_s": {"300 K": 10, "600 K": 37, "900 K": 62}, "doping_at_that_power_factor_per_cm3": {"300 K": 1e+21, "600 K": 1e+21, "900 K": 1e+21}, "seebeck_coefficient_at_that_power_factor_microvolt_per_K": {"300 K": -45, "600 K": -87, "900 K": -118}, "with_a_coefficient_of_at_least_100_microvolt_per_K": {"highest_power_factor_over_relaxation_time_1e10_W_per_m_K2_s": {"600 K": 35}, "doping_at_that_power_factor_per_cm3": {"600 K": 6e+20}, "seebeck_coefficient_at_that_power_factor_microvolt_per_K": {"600 K": -101}}, "overlap_of_these_bands_eV": 0.09}, "structure": {"cell": {"a": 6.91, "b": 6.814, "c": 6.995, "beta": 115.94}, "sites": [["Ir", "4e", 0.228, 0.0014, 0.2105], ["Bi", "4e", 0.1541, 0.6396, 0.325], ["Bi", "4e", 0.3537, 0.1388, 0.622]], "relaxed_in": "r²SCAN+rVV10", "starting_structure": "a calculated one from the Materials Project"}, "ground_state": {"method": "r²SCAN+rVV10", "program": "dft", "energy_above_hull_meV_per_atom": 0, "magnetic_order": "none"}, "notes_on_the_results": {"notes": ["The undoped crystal's own electrons and holes change the coefficient by 10 μV/K or more up to 10¹⁹ per cm³ at 300 K, up to 10²⁰ at 600 K and up to 10²⁰ at 900 K, and the second set's often at heavier doping and lower temperature too. Those values, of which some even have their sign reversed, hang on the overlap, and on giving electrons and holes the same relaxation time. HSE06 gives these bands a gap of 0.07 eV.", "The bands have an overlap of 0.09 eV, against an overlap of 0.20 eV without spin–orbit coupling. A narrow gap or an overlap can change much with the method, and these results with it.", "Within 0.3 eV of their bottom, the conduction bands have minima at the zone-boundary point k = (0.5, 0.5, −0.5) (one valley), at a point near k = (0.32, 0.5, 0.33) (2 valleys, 0.23 eV higher) and at the zone-boundary point k = (0.5, 0.5, −0.5) (one valley, 0.26 eV higher). Here k is in the reciprocal axes of the conventional cell. Valleys with a barrier of under 15 meV between them count as one.", "If the real crystal has a gap, even HSE06 may leave it too narrow or closed, since the structure was relaxed without one, which can move the bonds that set it.", "The undoped values hang on the overlap, and the coefficient above all on the assumption that electrons and holes have the same relaxation time. At 300 and 600 K the two sets disagree even in its sign, so the bands alone don't settle it.", "The highest power factor is sought among the dopings of 10¹⁷ to 10²¹ per cm³ that give the coefficient the carriers' own sign, and leave the Fermi level within 0.5 eV of the overlap. At 300, 600 and 900 K it is still rising at one of those limits. At 300 and 600 K its coefficient is under 100 μV/K in size, so the carriers' own conduction of heat would leave a poor thermoelectric.", "The remaining notes are on the crystal's structure and ground state.", "The ground state's bands, in r²SCAN+rVV10, touch or overlap only slightly, and that functional can close a real gap.", "Spin–orbit coupling takes the ground state's density of states at the Fermi level from 0.07 to 0.05 per eV per atom."]}, "run_times": {"this_property": ["r²SCAN single point, 2 runs (12 atoms): 9 s (36 k-points) and 25 s (128 k-points) on 4 vCPUs (AMD EPYC).", "r²SCAN single point (12 atoms, 300 k-points): 17 s on 16 vCPUs (AMD EPYC).", "r²SCAN single point with band energies, 3 runs (12 atoms, 144 k-points): from 13 s (bands at 45 k-points) to 14 s (bands at 224 k-points) on 16 vCPUs (AMD EPYC), summing to 40 s.", "r²SCAN+SOC single point with band energies, 6 runs (12 atoms, 180 k-points): from 43 s (bands at 46 k-points) to 1.7 min (bands at 191 k-points) on 16 vCPUs (AMD EPYC), summing to 7.3 min.", "BoltzTraP2, band interpolation and Boltzmann transport (12 atoms, 10 bands, 707 irreducible k-points): 21 s on 4 vCPUs (AMD EPYC).", "BoltzTraP2, band interpolation and search for valleys (12 atoms, 10 bands, 707 irreducible k-points): 16 s on 4 vCPUs (AMD EPYC).", "Together these used 2.3 vCPU-hours."]}}